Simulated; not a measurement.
{"formula": "Sn", "space_group": "Fd-3m", "property": "the optical frequencies, with the atoms that move in each", "method": {"name": "lattice dynamics at Γ, starting from the crystal as relaxed in HSE06+D3", "program": "our DFT code", "run_in": "HSE06+D3", "as_run": ["Our DFT code calculated the vibrations at Γ from displacements in HSE06+D3, for the relaxed crystal. No second code here has checked a metal's vibrations in a hybrid."], "in_general": "The harmonic frequencies at the zone centre of the primitive cell are calculated in the ground state's own method and magnetic order, for a metal or an insulator. They leave out the longitudinal shift, anharmonicity and the rest of the zone, so they can't show that a crystal is stable. Against 15 or more crystals' measurements, r²SCAN's and HSE06's highest frequency was typically 2 or 3% off, more if soft. Our DFT code gives the force constants, or VASP the forces on displaced atoms, from which our own scripts take them. The scripts impose the crystal's symmetry and the acoustic sum rule, and find the modes."}, "notes": ["Our DFT code calculated the vibrations at Γ from displacements in HSE06+D3, for the relaxed crystal. No second code here has checked a metal's vibrations in a hybrid."], "values": {"lowest_optical_vibration_at_Γ_in_cm⁻¹": 204, "highest_vibration_at_Γ_without_the_longitudinal_shift_in_cm⁻¹": 204}, "structure": {"origin_choice": 2, "cell": {"a": 6.461}, "sites": [["Sn", "8a", 0.125, 0.125, 0.125]], "relaxed_in": "HSE06+D3", "starting_structure": "a measured one from the Crystallography Open Database"}, "notes_on_the_results": {"notes": ["Optical vibrations at Γ in cm⁻¹: 204 (×3).", "The root mean square of all the frequencies at Γ, with the three acoustic ones as zero, is 144 cm⁻¹."]}, "run_times": {"this_calculation": ["Our DFT code, HSE06+D3 finite-difference Γ-point phonons with their ground state (2 atoms, 15×15×15 k-mesh): 2.7 min on 32 vCPUs (Intel Xeon).", "Our DFT code, r²SCAN+rVV10 single point with band energies, 4 runs (2 atoms, 9×9×9 k-mesh): from 3 s (bands at 9 k-points) to 7 s (bands at 11 k-points) on 4 vCPUs (Intel Xeon), summing to 21 s.", "Together these used 88 vCPU-minutes."]}}